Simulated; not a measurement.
{"formula": "Hf3Rh2Cu", "space_group": "P4/mmm", "property": "optical response and colour of a metal", "method": {"name": "r²SCAN", "program": "dft", "known_error": "In our tests on 21 metals, its reflectance near 633 nm missed the measured one by 4 percentage points in the median, but by 19 to 28 in copper, TiN and AuAl₂, and in an earlier test by 38 in VN."}, "notes": ["The spectrum is that of independent particles, without local fields or spin–orbit coupling. The free electrons' damping isn't calculated, but taken as 0.1 eV. The transitions between bands are smeared by 0.1 eV, and their lifetimes, which would smooth peaks and dips, are left out.", "A reflectance is a flat surface's at normal incidence, and the colour is that of its mirror reflection in daylight. They and ε are means over polarisations. The film is free-standing and has that mean ε, and the sunlight is AM1.5G. The sphere is far smaller than the wavelength, and a value for a range is a mean over photon energy. The dip is the lowest clear local minimum from 390 to 750 nm, and its place is only rough.", "The lowest plasmon is taken as the first energy at which ε₁ rises through zero with an ε₂ under 2, or under 5 if that zero is sharp. The strongest peak of energy loss can lie far higher. Over 8 eV ε₁ often grazes zero, so the plasmon can be many eV wide, and another zero could have counted. Its energy hasn't been tested against measurement."], "values": {"unscreened_plasma_energy_of_free_electrons_eV": 4.7, "least_unscreened_plasma_energy_over_polarisations_eV": 2.5, "polarisation_of_plasmon_and_onset": "across c", "lowest_plasmon_eV": 12.61, "interband_onset_eV": null, "reflectance_percent": {"450 nm": 32, "550 nm": 50, "633 nm": 59, "650 nm": 61}, "permittivity_at_633_nm": {"ε1": -6.8, "ε2": 11}, "dip_in_reflectance": {"wavelength_nm": 410, "reflectance_percent": 29}, "interband_ε2": {"0.5 eV": 102, "0.75 eV": 50, "1 eV": 35, "1.25 eV": 31, "1.5 eV": 22, "2 eV": 11, "3 eV": 6.8, "5 eV": 12}, "plasmonic_quality_−ε1/ε2_at_633_nm": 0.59, "colour_CIELAB": {"L*": 76, "a*": 2, "b*": 20, "C*": 20}, "sunlight_absorbed_by_an_opaque_piece_percent": 38, "daylight_through_a_10_nm_film_percent": 41, "width_of_hyperbolic_range_eV": 0.0, "absorption_of_a_small_sphere_in_water_um2_per_um3": {"400 to 700 nm": 24, "700 to 1350 nm": 4.7}, "mean_interband_ε2_from_800_to_2500_nm": 43}, "structure": {"cell": {"a": 3.263, "c": 9.606}, "sites": [["Hf", "1a", 0, 0, 0], ["Hf", "2g", 0, 0, 0.3346], ["Rh", "2h", 0.5, 0.5, 0.1664], ["Cu", "1d", 0.5, 0.5, 0.5]], "relaxed_in": "r²SCAN", "starting_structure": "a calculated one from the Alexandria database"}, "ground_state": {"method": "r²SCAN", "program": "dft", "energy_above_hull_meV_per_atom": 52, "magnetic_order": "none"}, "notes_on_the_results": {"notes": ["The free electrons' plasma energy is 4.70 eV (5.5 across c and 2.5 along c). The plasmon is given for light polarised across c, where the crystal conducts best. That polarisation's ε₁ first rises through zero at 2.50 eV, but with an ε₂ of 6.9 that is too damped to count as a plasmon. The lowest zero that is sharp, or has little loss, is the plasmon at 12.61 eV.", "Up to 8 eV, the mean ε₂ of the transitions between bands has a local peak of 17 at 4.4 eV. For light polarised across c, the ε₂ of the transitions between bands is already over 1 at 0.3 eV, the lowest energy that is looked at, so no onset is given. A clear window, in which it stays under 1 just above the plasmon, is looked for only where the plasmon lies under 5 eV.", "At 633 nm, depending on the polarisation, it reflects 57% across c and 64% along c, a contrast of 7 points.", "Between 0.5 and 5 eV, a small sphere of it in water absorbs with its most prominent peak at 2.56 eV, where its cross-section for each volume is 30 μm² per μm³ and ε is −2.5 + 8.1i for the polarisation that absorbs most. By 5 eV that cross-section has risen further, to 43. The sphere's plasmon needs ε₁ near −3.5 and a small ε₂.", "From 0.3 eV, the lowest energy that is looked at, to 0.58 eV, ε₁ is negative for one polarisation and positive for another, and that is the widest of several such stretches. But to count as hyperbolic it has to be larger in size than ε₂ in both, and no such range is 0.05 eV wide. Within that stretch it comes nearest at 0.36 eV, where ε is −196 + 171i across c and 66 + 116i along c."]}, "run_times": {"this_property": ["r²SCAN single point with independent-particle optics (6 atoms, 588 k-points, 147-point k-mesh for the optics, 125 bands, k·p interpolation between the k-points): 1.8 min on 4 vCPUs (AMD EPYC)."]}}